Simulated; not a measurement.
{"formula": "Ca10V6O25", "space_group": "P-6", "property": "electric field gradients and quadrupole couplings", "method": {"name": "r²SCAN", "program": "dft", "known_error": "In our tests on 74 crystals, 83 quadrupole couplings of various elements lay typically 10% from the measured ones, and within 25% four times in five, though small ones can be far off."}, "notes": ["The gradients are for atoms at rest. Vzz is the tensor's principal value of largest size. A coupling is the size of eQVzz/h, for the isotope's tabulated quadrupole moment Q (Stone, IAEA, INDC(NDS)-0833, 2021). A site's number counts its element's sites in the structure's order.", "The remaining notes are on the crystal's structure and ground state.", "In our tests on thirteen oxides of pentavalent V, the gap in r²SCAN was from 13% narrower than the measured one to 30% wider, and more often wider."], "caution": "Some of these results are doubtful; see the notes after them.", "values": {"sites": {"Ca1": {"Vzz_1e21_V_per_m2": -4.13, "asymmetry": 0.0, "isotope": "43Ca", "quadrupole_coupling_size_MHz": 4.07, "highest_NQR_line_MHz": 0.873}, "Ca2": {"Vzz_1e21_V_per_m2": -2.68, "asymmetry": 0.0, "isotope": "43Ca", "quadrupole_coupling_size_MHz": 2.65, "highest_NQR_line_MHz": 0.568}, "Ca3": {"Vzz_1e21_V_per_m2": 3.82, "asymmetry": 0.87, "isotope": "43Ca", "quadrupole_coupling_size_MHz": 3.77, "highest_NQR_line_MHz": 0.743}, "Ca4": {"Vzz_1e21_V_per_m2": -5.71, "asymmetry": 0.7, "isotope": "43Ca", "quadrupole_coupling_size_MHz": 5.63, "highest_NQR_line_MHz": 1.14}, "V1": {"Vzz_1e21_V_per_m2": -2.63, "asymmetry": 0.55, "Vzz_axis": "at right angles to c (towards a neighbouring O)", "isotope": "51V", "quadrupole_coupling_size_MHz": 3.3, "highest_NQR_line_MHz": 0.686}, "V2": {"Vzz_1e21_V_per_m2": -3.27, "asymmetry": 0.43, "Vzz_axis": "at right angles to c", "isotope": "51V", "quadrupole_coupling_size_MHz": 4.11, "highest_NQR_line_MHz": 0.864}, "O1": {"Vzz_1e21_V_per_m2": 3.04, "asymmetry": 0.0, "isotope": "17O", "quadrupole_coupling_size_MHz": 1.88, "highest_NQR_line_MHz": 0.564}, "O2": {"Vzz_1e21_V_per_m2": 0.95, "asymmetry": 0.42, "isotope": "17O", "quadrupole_coupling_size_MHz": 0.587, "highest_NQR_line_MHz": 0.171}, "O3": {"Vzz_1e21_V_per_m2": 1.49, "asymmetry": 0.64, "isotope": "17O", "quadrupole_coupling_size_MHz": 0.925, "highest_NQR_line_MHz": 0.26}, "O4": {"Vzz_1e21_V_per_m2": 2.17, "asymmetry": 0.37, "isotope": "17O", "quadrupole_coupling_size_MHz": 1.34, "highest_NQR_line_MHz": 0.393}, "O5": {"Vzz_1e21_V_per_m2": -1.54, "asymmetry": 0.67, "isotope": "17O", "quadrupole_coupling_size_MHz": 0.951, "highest_NQR_line_MHz": 0.266}, "O6": {"Vzz_1e21_V_per_m2": -1.95, "asymmetry": 0.51, "isotope": "17O", "quadrupole_coupling_size_MHz": 1.2, "highest_NQR_line_MHz": 0.345}, "O7": {"Vzz_1e21_V_per_m2": -1.54, "asymmetry": 0.17, "isotope": "17O", "quadrupole_coupling_size_MHz": 0.953, "highest_NQR_line_MHz": 0.284}}}, "structure": {"cell": {"a": 9.944, "c": 6.86}, "sites": [["Ca", "2g", 0, 0, 0.2448], ["Ca", "2h", "1/3", "2/3", 0.2512], ["Ca", "3j", 0.4591, 0.1013, 0], ["Ca", "3k", 0.3834, 0.3233, 0.5], ["V", "3j", 0.0862, 0.72, 0], ["V", "3k", 0.0264, 0.3044, 0.5], ["O", "1e", "2/3", "1/3", 0], ["O", "3j", 0.0241, 0.8504, 0], ["O", "3j", 0.19, 0.4749, 0], ["O", "3k", 0.076, 0.8802, 0.5], ["O", "3k", 0.1582, 0.4981, 0.5], ["O", "6l", 0.0215, 0.6002, 0.1979], ["O", "6l", 0.3436, 0.097, 0.3069]], "relaxed_in": "r²SCAN", "starting_structure": "a calculated one from the Materials Project"}, "ground_state": {"method": "r²SCAN", "program": "dft", "energy_above_hull_meV_per_atom": 0, "magnetic_order": "none"}, "notes_on_the_results": {"notes": ["By Löwdin's projections, V1's d orbitals hold 3.30 electrons, and dxy + dx²−y² − (dxz + dyz)/2 − dz² is −0.03, with z along the axis of Vzz; V2's d orbitals hold 3.31 electrons, and dxy + dx²−y² − (dxz + dyz)/2 − dz² is −0.04, with z along the axis of Vzz. These counts move charge from anions to cations, so they compare only between sites with like neighbours, and to about 0.03 electron. A positive imbalance makes Vzz more positive, but uneven p orbitals, which aren't counted, often outweigh it.", "Where the asymmetry is near 1, Vzz's sign and axis say little.", "The remaining notes are on the crystal's structure and ground state.", "The crystal's relaxation began in space group P3 with 41 atoms in the primitive cell, and ended within 0.03 Å of the higher symmetry of space group P-6.", "Learned potentials relaxed some other structures of this formula and put them higher, and DFT didn't calculate them, so one may still be lower."]}, "run_times": {"this_property": ["r²SCAN single point with electric field gradients (41 atoms, 72 k-points): 21 s on 16 vCPUs (AMD EPYC).", "r²SCAN single point (41 atoms, 72 k-points): 41 s on 16 vCPUs (AMD EPYC).", "Together these used 17 vCPU-minutes."]}}